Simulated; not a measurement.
{"formula": "CsCdAuS2", "space_group": "Cmme", "property": "relaxed structure and ground state", "method": {"name": "r²SCAN", "program": "ABINIT 10.8.3", "in_general": "The crystal is relaxed with density functional theory in ABINIT, a plane-wave PAW code, using r²SCAN, a meta-GGA functional, with spin. DFT starts from a learned potential's guess (PET-MAD or PET-OMat) where that lies near the starting structure, and from the starting structure too where the guess goes far. A few collinear magnetic orders are tried wherever a moment survives, and the relaxation keeps the starting symmetry unless such an order lowers it. All this is at 0 K, for perfectly ordered crystals, without zero-point energy, spin–orbit coupling, a Hubbard U or long-range dispersion forces. ABINIT's PAW files are the JTH set, which was made with PBE."}, "values": {"volume_Å3_per_atom": 28.9, "density_g_per_cm3": 5.82, "formation_energy_eV_per_atom": -0.883, "band_gap_eV": 2.57, "least_direct_gap_eV": 2.86, "magnetic_order": "none"}, "structure": {"cell": {"a": 6.672, "b": 14.136, "c": 6.129}, "sites": [["Cs", "4g", 0, 0.25, 0.27], ["Cd", "4a", 0.25, 0, 0], ["Au", "4d", 0, 0, 0.5], ["S", "8m", 0, 0.107, 0.7888]], "relaxed_in": "r²SCAN", "starting_structure": "a measured one from the Crystallography Open Database", "before_relaxation": {"space_group": "Cmme", "cell": {"a": 6.583, "b": 14.055, "c": 6.037}, "sites": [["Cs", "4g", 0, 0.25, 0.2719], ["Cd", "4a", 0.25, 0, 0], ["Au", "4d", 0, 0, 0.5], ["S", "8m", 0, 0.1087, 0.7881]]}}, "measured": ["Measured at an unlisted temperature: a = 6.583 Å, b = 14.055 Å and c = 6.037 Å (Chemistry - A European Journal, 1998; COD 1510375). The relaxed volume is 3.5% larger. In the measured cell, the relaxed fractional coordinates put every atom within 0.03 Å of its measured place."], "notes_on_the_results": {"notes": ["Relaxed CsCdAuS₂: space group Cmme, 10 atoms in the primitive cell, 28.90 Å³ per atom, 5.82 g/cm³", "Neighbours: Cs has 8 S (2 at 3.58, 2 at 3.77 and 4 at 3.92 Å) and 2 Au at 3.80 Å [CsS₈ cube]. Cd has 4 S at 2.60 Å [CdS₄ tetrahedron, angles 100 to 120°]. Au has 2 S at 2.33 Å (180° apart). S has 1 Au at 2.33 Å, 2 Cd at 2.60 Å and 4 Cs (1 at 3.58, 1 at 3.77 and 2 at 3.92 Å). The shortest Cd–Cd distance is 3.34 Å, Au–Au 3.34 Å and Cd–Au 3.49 Å.", "Formation energy: −0.883 eV per atom, from bcc Cs (space group Im-3m), hcp Cd (space group P6_3/mmc), fcc Au (space group Fm-3m) and orthorhombic S₈ (space group Fddd).", "Magnetism: no moments survive from a start with parallel spins.", "Band gap (r²SCAN): 2.57 eV, indirect, from the zone-boundary point k = (0, 1, 0.5) to a point near k = (0, 0, 0.07). The least direct gap is 2.86 eV, at a point near k = (0, 0, 0.14). Here k is in the reciprocal axes of the conventional cell."]}, "run_times": {"this_calculation": ["ABINIT, r²SCAN single point, 2 runs (10 atoms): 1.7 min (16 k-points, spin-polarised, light settings) and 3.1 min (96 k-points) on 16 vCPUs.", "The learned potential PET-OMat, finite-difference Hessian to precondition DFT's relaxation (10 atoms): 7 s on 4 vCPUs (Intel Xeon).", "ABINIT, r²SCAN relaxation (10 atoms, 16 k-points, 3 steps): 5.8 min on 16 vCPUs (AMD EPYC).", "ABINIT, r²SCAN single point with band energies (10 atoms, 36 k-points, bands at 85 k-points): 7.2 min on 16 vCPUs (AMD EPYC).", "Together these used 4.8 vCPU-hours."]}}